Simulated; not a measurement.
{"formula": "YPdAs", "space_group": "P-62m", "property": "relaxed structure and formation energy", "method": {"name": "r²SCAN", "program": "dft", "known_error": "On compounds other than oxides and halides in our tests, it missed measured formation enthalpies by 0.06 eV per atom and volumes by 1.6% on average. Its competing phases and elements may have used any of our builds. Put on one zero, their energies agreed within 0.13 meV per atom in nine of ten, but about one magnetic run in fifty ended in another state."}, "notes": ["A learned potential took the relaxation's first steps, and DFT finished it. No distortion of lower symmetry was looked for, except any that an order of spins or orbitals brings, so the crystal may be unstable against one.", "The hull is built from a list of measured and predicted phases of these elements, in the same method. Most of those were relaxed by a learned potential and then loosely by DFT, which in a few left the potential's cell as it was.", "In our tests the cohesive energies of 22 transition metals missed by 0.4 eV per atom on average, and a compound carries its elements' errors in proportion.", "The states at the Fermi level are averaged over about 0.1 eV.", "A label such as As1 counts that element's sites, in the structure's order.", "The formation energy is relative to hcp Y (ferromagnetic in r²SCAN, unlike the real metal; the moments lower that metal by about 40 meV per Y atom), fcc Pd (ferromagnetic in r²SCAN, unlike the real metal; the moments lower that metal by about 10 meV per Pd atom) and black As (not its usual form)."], "structure": {"cell": {"a": 7.081, "c": 4.008}, "sites": [["Y", "3f", 0.4018, 0, 0], ["Pd", "3g", 0.7345, 0, 0.5], ["As", "1a", 0, 0, 0], ["As", "2d", "1/3", "2/3", 0.5]], "relaxed_in": "r²SCAN", "before_relaxation": {"source": "a calculated one from the Alexandria database", "space_group": "P-62m", "cell": {"a": 7.121, "c": 4.018}, "sites": [["Y", "3f", 0.4031, 0, 0], ["Pd", "3g", 0.7374, 0, 0.5], ["As", "1a", 0, 0, 0], ["As", "2d", "1/3", "2/3", 0.5]]}}, "values": {"formation_energy_eV_per_atom": -1.295, "energy_above_hull_meV_per_atom": 13, "cohesive_energy_eV_per_atom": 4.99, "band_gap_eV": 0.0, "states_at_fermi_level_per_eV_per_atom": 0.11, "unenhanced_sommerfeld_coefficient_mJ_per_K2_per_mol_of_atoms": 0.25, "density_g_per_cm3": 7.73, "volume_Å3_per_atom": 19.34, "magnetic_order": "none", "dimensions_of_bonding": 3, "is_polar": false, "nearest_neighbours_Å": {"Pd–As": 2.63, "Y–As": 2.85}, "neighbours": {"Y": "5 As (1 at 2.85 and 4 at 2.95 Å) and 6 Pd (2 at 3.09 and 4 at 3.21 Å)", "Pd": "4 As (2 at 2.63 and 2 at 2.75 Å), 6 Y (2 at 3.09 and 4 at 3.21 Å) and 2 Pd at 3.26 Å [PdAs₄ tetrahedron, angles 94 to 116°]", "As1": "6 Pd at 2.75 Å and 3 Y at 2.85 Å", "As2": "3 Pd at 2.63 Å and 6 Y at 2.95 Å [AsPd₃Y₆ tricapped trigonal prism]"}, "shortest_distances_of_other_pairs_Å": {"Y–Y": 3.74}, "lowest_mixture_of_other_formulas": [{"formula": "YAs", "space_group": "Fm-3m", "share_of_atoms": 0.444, "formation_energy_eV_per_atom": -1.816, "structure_is_from": "the Materials Project"}, {"formula": "Y3Pd7As4", "space_group": "C2/m", "share_of_atoms": 0.311, "formation_energy_eV_per_atom": -0.984, "structure_is_from": "Alexandria"}, {"formula": "Y2Pd8As", "space_group": "P4/mmm", "share_of_atoms": 0.244, "formation_energy_eV_per_atom": -0.795, "structure_is_by_analogy": true}], "energy_above_that_mixture_meV_per_atom": 13}, "notes_on_the_results": {"notes": ["Through its 5 As, Y shares edges with 6 Y and 6 Pd, and corners with 10 Y (Y–As–Y 120 to 137°) and 6 Pd. Through its 4 As, Pd shares edges with 6 Y and 2 Pd, and corners with 6 Y and 10 Pd (Pd–As–Pd 94 to 140°).", "Another structure of this formula, one built by analogy with a form of TbPdAs, in space group Pnma, lies 13 meV per atom below the crystal. That structure has a formation energy of −1.308 eV per atom and 19.2 Å³ per atom, and is listed with 12 atoms in its primitive cell. On its own mesh of k-points, that structure's gap is zero in r²SCAN.", "No lower state came from starting with parallel spins.", "It has no gap, as the valence and conduction bands overlap, by at least 0.22 eV."]}, "run_times": {"relaxation_and_ground_state": ["The learned potential PET-MAD, first guess at the structure, which DFT may not use (9 atoms): 16 s on 4 vCPUs (AMD EPYC).", "r²SCAN single point, 6 runs (9 atoms): from 7 s (225 k-points, light settings) to 17 s (225 k-points, spin-polarised, light settings) on 4 vCPUs (AMD EPYC), summing to 85 s.", "r²SCAN relaxation (9 atoms, 112 k-points, 5 steps): 16 s on 4 vCPUs (AMD EPYC).", "r²SCAN single point with band energies, 2 runs (9 atoms, 360 k-points): 14 s (bands at 134 k-points) and 16 s (bands at 373 k-points) on 16 vCPUs (AMD EPYC).", "r²SCAN single point with band energies, 2 runs (9 atoms, 360 k-points): 23 s (bands at 35 k-points) and 24 s (bands at 43 k-points) on 4 vCPUs (AMD EPYC).", "Together these used 19 vCPU-minutes."]}}